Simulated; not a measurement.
{"material": "BeAu on Si(111)", "family": "metallic compounds on silicon and germanium", "design": {"semiconductor": "Si", "face": "(111)", "contact": "BeAu"}, "name": "BeAu on Si(111)", "semiconductor": "Si", "semiconductor_face": "(111)", "contact": "BeAu", "contact_structure": "relaxed from COD 1510595", "contact_space_group": "P2_13", "spin": "none, so any magnetic order is left out", "terminating_element": null, "segregated_element": null, "method": "Periodic cells of alternating semiconductor and contact, each with two interfaces and its own orientation of the contact, which takes the strain. The learned potential PET-MAD chose each cell's endings and arrangement. Our DFT code then relaxed all but the semiconductor's middle in r²SCAN (PAW, 480 eV). A barrier joins r²SCAN's Fermi level to the bulk's HSE06 band edges through the electrostatic potential in that middle, with spin–orbit coupling in the valence edge. It and the interface energy are means of the cell's two interfaces. The interface energy is against the bulk semiconductor and the strained contact, whose strain energy is the learned potential's, at the chemical potentials given, and against the pure element for any added atoms. A relaxation has settled once its forces are under 0.12 eV/Å and the next step promises under 0.03 eV, or once they are under 0.35 eV/Å and two steps have gained under 0.03 eV.", "check_against_measurements": {"summary": "This method failed its comparison with measurements on such contacts. Against published barriers of 12 compound contacts on Si and Ge, half of them sputtered nitrides and most with one reading, it was 0.30 eV off (root mean square). The difference between two contacts was 0.36 eV off, which is worse than the 0.26 eV of predicting none, and had the right sign in only 7 of 18 pairs that differ by 0.2 eV or more. Three of the nitrides, including the worst miss, had an amorphous layer at the interface, which the calculation lacks, but it fails without them too. SiGe and interface energies are unchecked. So these values are this method's, and aren't known to be a real contact's.", "properties": {}}, "notes": ["every interface is clean and at 0 K; the search lets the outer 3 to 4 Å of each crystal mix, which for a reactive metal can take up most or all of the contact, as that may be only 11 Å thick", "the search is short and can miss the lowest arrangement, and the barriers have no image lowering or band bending", "the k-mesh is shifted to leave out the zone's centre, so states at a band's very edge aren't sampled; a negative barrier means that the Fermi level lies in the band, and its size is rough", "VASP supplied the band edges' small steps from the k-mesh to the true extrema, and the spin–orbit shift"], "electron_barrier_eV": 0.62, "hole_barrier_eV": 0.5, "hse06_band_gap_eV": 1.12, "interface_energy_J_per_m2": 0.67, "values_are": "means over the cells", "cells_without_a_result": 0, "barrier_standard_error_eV": 0.08, "barrier_standard_error_is": "from the 0.14 eV by which such a contact's cells usually scatter", "chemical_potentials_against_the_elements_eV": {"Si": 0.0, "Be": -0.13, "Au": -0.13}, "cells": [{"contact_face": "(111)", "contact_strains_percent": [0.5, 0.5], "area_angstrom2": 38.4, "formula": "Au20Be20Si48", "electron_barrier_eV": 0.63, "hole_barrier_eV": 0.49, "interface_energy_J_per_m2": 0.52, "k_mesh": [6, 6, 1], "largest_force_eV_per_angstrom": 0.106, "relaxation_settled": true, "thickest_mixed_layer_angstrom": 0.0, "contact_atoms": 40, "contact_atoms_over_3.6_angstrom_from_the_semiconductors": 29, "structure_from_the_learned_potential": {"lattice_angstrom": [[0.0, 6.662, 0.0], [-5.77, -3.331, 0.0], [-1.956, -1.113, 38.711]], "species": ["Be", "Au", "Be", "Be", "Be", "Au", "Au", "Au", "Au", "Be", "Si", "Si", "Si", "Si", "Si", "Si", "Si", "Si", "Si", "Si", "Si", "Si", "Si", "Si", "Si", "Si", "Si", "Si", "Si", "Si", "Si", "Si", "Si", "Si", "Si", "Si", "Si", "Si", "Si", "Si", "Si", "Si", "Si", "Si", "Si", "Si", "Si", "Si", "Si", "Si", "Si", "Si", "Si", "Si", "Si", "Si", "Si", "Si", "Be", "Be", "Be", "Au", "Au", "Au", "Be", "Au", "Be", "Be", "Be", "Au", "Au", "Au", "Be", "Au", "Be", "Be", "Be", "Au", "Au", "Au", "Be", "Au", "Be", "Be", "Be", "Au", "Au", "Au"], "cartesian_positions_angstrom": [[-1.904, 3.336, -15.779], [-5.751, 3.339, -15.677], [-2.2, 0.741, -14.851], [-4.001, -1.771, -14.849], [-5.284, 1.042, -14.856], [-0.571, 2.263, -13.882], [-1.642, 5.034, -13.884], [-3.502, 2.721, -13.883], [-3.83, 0.01, -13.221], [-5.749, 3.339, -13.169], [-0.02, 2.193, -11.47], [-1.866, 5.541, -11.47], [-3.843, 2.268, -11.472], [-1.911, 3.333, -10.628], [-3.834, 0.002, -10.613], [-5.757, 3.334, -10.579], [-1.917, 3.336, -8.265], [-3.837, 0.0, -8.249], [-5.765, 3.33, -8.22], [-3.834, 4.44, -7.463], [-5.765, 1.102, -7.462], [-1.919, 1.122, -7.463], [-1.923, 1.11, -5.104], [-3.846, -2.221, -5.104], [0.0, 4.442, -5.104], [0.0, 2.221, -4.318], [-1.923, -1.11, -4.318], [-3.846, 2.221, -4.318], [0.0, 2.221, -1.963], [-1.923, -1.11, -1.963], [-3.846, 2.221, -1.963], [-3.846, 0.0, -1.178], [0.0, 6.662, -1.178], [-1.923, 3.331, -1.178], [-3.846, 0.0, 1.178], [0.0, 6.662, 1.178], [-1.923, 3.331, 1.178], [-1.923, 1.11, 1.963], [-3.846, -2.221, 1.963], [0.0, 4.442, 1.963], [-1.923, 1.11, 4.318], [-3.846, -2.221, 4.318], [0.0, 4.442, 4.318], [0.0, 2.221, 5.104], [-1.923, -1.11, 5.104], [-3.846, 2.221, 5.104], [-1.931, 5.549, 7.456], [-3.85, 2.22, 7.459], [-5.774, -1.116, 7.471], [-0.007, 6.648, 8.238], [-3.845, 0.003, 8.24], [-1.934, 3.334, 8.24], [-0.011, 6.649, 10.605], [-1.946, 3.331, 10.609], [-3.853, 0.002, 10.609], [-0.016, 4.427, 11.443], [-3.87, -2.217, 11.442], [-1.924, 1.11, 11.443], [-0.261, 6.177, 13.408], [-3.309, 0.03, 13.401], [-2.226, 3.792, 13.412], [-4.422, -2.161, 13.849], [-5.545, 0.594, 13.85], [-1.597, 1.574, 13.852], [-3.854, 2.222, 14.648], [-1.935, -1.106, 15.043], [-4.28, -0.479, 15.796], [-1.309, 3.203, 15.797], [-0.213, 0.605, 15.801], [-3.648, 3.886, 16.621], [-5.402, 1.574, 16.622], [-2.526, 1.211, 16.624], [-1.933, -1.108, 17.496], [-0.012, 2.225, 17.69], [-5.188, 3.239, 18.487], [-2.312, 2.862, 18.492], [-4.076, 0.562, 18.495], [-1.71, 0.559, 19.342], [-3.491, -1.745, 19.342], [-0.608, 4.527, 19.343], [-0.011, 2.224, 20.193], [-3.86, 2.226, 20.378], [-3.302, -0.072, 21.19], [-0.355, 6.215, 21.194], [-2.154, 3.854, 21.198], [-5.561, 0.568, 22.056], [-1.576, 1.579, 22.057], [-4.445, -2.137, 22.058]]}, "structure_relaxed_in_r2scan": {"lattice_angstrom": [[0.0, 6.662, 0.0], [-5.77, -3.331, 0.0], [-1.908, -1.142, 38.69]], "species": ["Be", "Au", "Be", "Be", "Be", "Au", "Au", "Au", "Au", "Be", "Si", "Si", "Si", "Si", "Si", "Si", "Si", "Si", "Si", "Si", "Si", "Si", "Si", "Si", "Si", "Si", "Si", "Si", "Si", "Si", "Si", "Si", "Si", "Si", "Si", "Si", "Si", "Si", "Si", "Si", "Si", "Si", "Si", "Si", "Si", "Si", "Si", "Si", "Si", "Si", "Si", "Si", "Si", "Si", "Si", "Si", "Si", "Si", "Be", "Be", "Be", "Au", "Au", "Au", "Be", "Au", "Be", "Be", "Be", "Au", "Au", "Au", "Be", "Au", "Be", "Be", "Be", "Au", "Au", "Au", "Be", "Au", "Be", "Be", "Be", "Au", "Au", "Au"], "cartesian_positions_angstrom": [[-1.924, 3.368, -15.742], [-5.759, 3.342, -15.676], [-2.211, 0.77, -14.916], [-3.998, -1.756, -14.892], [-5.296, 1.048, -14.908], [-0.554, 2.245, -13.878], [-1.663, 5.062, -13.895], [-3.528, 2.763, -13.863], [-3.846, 0.058, -13.278], [-5.785, 3.34, -13.152], [-0.035, 2.181, -11.449], [-1.861, 5.517, -11.462], [-3.835, 2.268, -11.446], [-1.905, 3.322, -10.599], [-3.831, -0.017, -10.64], [-5.755, 3.32, -10.564], [-1.918, 3.328, -8.248], [-3.844, -0.006, -8.265], [-5.768, 3.327, -8.211], [-3.833, 4.439, -7.462], [-5.763, 1.098, -7.46], [-1.925, 1.109, -7.462], [-1.923, 1.11, -5.104], [-3.846, -2.221, -5.104], [0.0, 4.442, -5.104], [0.0, 2.221, -4.318], [-1.923, -1.11, -4.318], [-3.846, 2.221, -4.318], [0.0, 2.221, -1.963], [-1.923, -1.11, -1.963], [-3.846, 2.221, -1.963], [-3.846, 0.0, -1.178], [0.0, 6.662, -1.178], [-1.923, 3.331, -1.178], [-3.846, 0.0, 1.178], [0.0, 6.662, 1.178], [-1.923, 3.331, 1.178], [-1.923, 1.11, 1.963], [-3.846, -2.221, 1.963], [0.0, 4.442, 1.963], [-1.923, 1.11, 4.318], [-3.846, -2.221, 4.318], [0.0, 4.442, 4.318], [0.0, 2.221, 5.104], [-1.923, -1.11, 5.104], [-3.846, 2.221, 5.104], [-1.93, 5.56, 7.45], [-3.851, 2.23, 7.456], [-5.778, -1.103, 7.465], [-0.006, 6.66, 8.238], [-3.843, 0.007, 8.236], [-1.931, 3.346, 8.243], [-0.005, 6.659, 10.593], [-1.934, 3.355, 10.601], [-3.832, 0.008, 10.59], [0.019, 4.428, 11.429], [-3.868, -2.211, 11.439], [-1.908, 1.135, 11.426], [-0.22, 6.176, 13.548], [-3.362, 0.074, 13.567], [-2.306, 3.718, 13.568], [-4.428, -2.133, 13.852], [-5.597, 0.622, 13.85], [-1.606, 1.517, 13.843], [-3.862, 2.235, 14.711], [-1.936, -1.133, 15.1], [-4.325, -0.505, 15.796], [-1.297, 3.161, 15.785], [-0.212, 0.654, 15.798], [-3.652, 3.875, 16.62], [-5.397, 1.564, 16.635], [-2.542, 1.194, 16.622], [-1.932, -1.107, 17.536], [-0.012, 2.212, 17.694], [-5.186, 3.216, 18.495], [-2.319, 2.846, 18.497], [-4.093, 0.558, 18.521], [-1.706, 0.561, 19.333], [-3.489, -1.757, 19.322], [-0.63, 4.509, 19.345], [-0.015, 2.24, 20.2], [-3.846, 2.213, 20.381], [-3.27, -0.08, 21.185], [-0.355, 6.23, 21.173], [-2.138, 3.842, 21.197], [-5.511, 0.594, 22.049], [-1.559, 1.578, 22.048], [-4.421, -2.135, 22.03]]}}, {"contact_face": "(111)", "contact_strains_percent": [0.5, 0.5], "area_angstrom2": 38.4, "formula": "Au20Be16Si41", "electron_barrier_eV": 0.52, "hole_barrier_eV": 0.6, "interface_energy_J_per_m2": 0.72, "rough_electron_barriers_at_the_semiconductors_upper_and_lower_faces_from_the_field_in_its_middle_eV": [0.7, 0.34], "k_mesh": [6, 6, 1], "largest_force_eV_per_angstrom": 0.084, "relaxation_settled": true, "thickest_mixed_layer_angstrom": 0.0, "contact_atoms": 36, "contact_atoms_over_3.6_angstrom_from_the_semiconductors": 22, "structure_from_the_learned_potential": {"lattice_angstrom": [[0.0, 6.662, 0.0], [-5.77, -3.331, 0.0], [1.17, 3.517, 34.11]], "species": ["Be", "Au", "Be", "Be", "Be", "Au", "Au", "Au", "Au", "Si", "Si", "Si", "Si", "Si", "Si", "Si", "Si", "Si", "Si", "Si", "Si", "Si", "Si", "Si", "Si", "Si", "Si", "Si", "Si", "Si", "Si", "Si", "Si", "Si", "Si", "Si", "Si", "Si", "Si", "Si", "Si", "Si", "Si", "Si", "Si", "Si", "Si", "Si", "Si", "Si", "Au", "Au", "Au", "Be", "Au", "Be", "Be", "Be", "Au", "Au", "Au", "Be", "Au", "Be", "Be", "Be", "Au", "Au", "Au", "Be", "Au", "Be", "Be", "Be", "Au", "Au", "Au"], "cartesian_positions_angstrom": [[-5.76, 1.113, -13.928], [-1.915, 1.118, -13.944], [-5.458, -2.947, -13.012], [-2.394, 3.412, -13.008], [-3.66, -0.445, -13.003], [-1.319, 5.526, -12.068], [-4.17, 1.728, -12.061], [-0.265, 2.759, -12.053], [-3.838, 4.445, -11.215], [-3.053, 0.158, -10.535], [-2.179, 2.583, -10.531], [-0.513, 0.605, -10.533], [-3.777, -0.004, -8.274], [-0.024, 0.054, -8.27], [-1.954, 3.278, -8.267], [-5.764, 1.108, -7.567], [-3.843, 4.441, -7.474], [-1.918, 1.109, -7.388], [-1.923, 1.11, -5.104], [-3.846, -2.221, -5.104], [0.0, 4.442, -5.104], [0.0, 2.221, -4.318], [-1.923, -1.11, -4.318], [-3.846, 2.221, -4.318], [0.0, 2.221, -1.963], [-1.923, -1.11, -1.963], [-3.846, 2.221, -1.963], [-3.846, 0.0, -1.178], [0.0, 6.662, -1.178], [-1.923, 3.331, -1.178], [-3.846, 0.0, 1.178], [0.0, 6.662, 1.178], [-1.923, 3.331, 1.178], [-1.923, 1.11, 1.963], [-3.846, -2.221, 1.963], [0.0, 4.442, 1.963], [-1.923, 1.11, 4.318], [-3.846, -2.221, 4.318], [0.0, 4.442, 4.318], [0.0, 2.221, 5.104], [-1.923, -1.11, 5.104], [-3.846, 2.221, 5.104], [-1.978, -1.09, 7.402], [-3.851, 2.163, 7.482], [-5.747, -1.092, 7.538], [-0.038, 6.617, 8.168], [-1.958, 3.375, 8.203], [-3.806, -0.024, 8.444], [-2.41, 3.926, 10.452], [-0.315, 6.454, 10.487], [-3.185, -0.426, 10.841], [-3.949, 2.222, 11.264], [-1.116, 1.865, 11.327], [-4.589, -2.094, 11.864], [-0.726, 4.634, 12.165], [-4.22, 0.63, 13.105], [-1.301, 0.234, 13.209], [-2.384, 3.009, 13.204], [-3.048, -1.37, 13.794], [-0.116, 2.354, 13.96], [-4.811, 2.972, 13.964], [-0.747, 4.639, 14.689], [-2.664, 1.3, 14.945], [-4.35, -0.345, 15.795], [-0.381, 0.659, 15.801], [-3.248, 3.612, 15.768], [-2.079, -1.006, 16.59], [-4.96, 1.936, 16.646], [-0.977, 2.976, 16.632], [-2.674, 1.295, 17.449], [-4.587, -2.023, 17.642], [-0.534, 6.359, 18.436], [-2.343, 3.955, 18.433], [-5.122, 0.257, 18.451], [-3.986, 2.348, 19.349], [-1.106, 1.926, 19.336], [-2.902, -0.363, 19.335]]}, "structure_relaxed_in_r2scan": {"lattice_angstrom": [[0.0, 6.662, 0.0], [-5.77, -3.331, 0.0], [1.136, 3.533, 34.03]], "species": ["Be", "Au", "Be", "Be", "Be", "Au", "Au", "Au", "Au", "Si", "Si", "Si", "Si", "Si", "Si", "Si", "Si", "Si", "Si", "Si", "Si", "Si", "Si", "Si", "Si", "Si", "Si", "Si", "Si", "Si", "Si", "Si", "Si", "Si", "Si", "Si", "Si", "Si", "Si", "Si", "Si", "Si", "Si", "Si", "Si", "Si", "Si", "Si", "Si", "Si", "Au", "Au", "Au", "Be", "Au", "Be", "Be", "Be", "Au", "Au", "Au", "Be", "Au", "Be", "Be", "Be", "Au", "Au", "Au", "Be", "Au", "Be", "Be", "Be", "Au", "Au", "Au"], "cartesian_positions_angstrom": [[-5.782, 1.102, -13.899], [-1.907, 1.093, -13.902], [-5.451, -2.975, -13.02], [-2.339, 3.382, -13.012], [-3.657, -0.392, -12.974], [-1.266, 5.501, -12.048], [-4.163, 1.757, -12.039], [-0.286, 2.678, -12.023], [-3.811, 4.461, -11.26], [-3.083, 0.157, -10.538], [-2.231, 2.606, -10.536], [-0.524, 0.595, -10.527], [-3.796, 0.011, -8.269], [-0.03, 0.062, -8.264], [-1.962, 3.294, -8.267], [-5.771, 1.116, -7.554], [-3.846, 4.452, -7.472], [-1.924, 1.118, -7.391], [-1.923, 1.11, -5.104], [-3.846, -2.221, -5.104], [0.0, 4.442, -5.104], [0.0, 2.221, -4.318], [-1.923, -1.11, -4.318], [-3.846, 2.221, -4.318], [0.0, 2.221, -1.963], [-1.923, -1.11, -1.963], [-3.846, 2.221, -1.963], [-3.846, 0.0, -1.178], [0.0, 6.662, -1.178], [-1.923, 3.331, -1.178], [-3.846, 0.0, 1.178], [0.0, 6.662, 1.178], [-1.923, 3.331, 1.178], [-1.923, 1.11, 1.963], [-3.846, -2.221, 1.963], [0.0, 4.442, 1.963], [-1.923, 1.11, 4.318], [-3.846, -2.221, 4.318], [0.0, 4.442, 4.318], [0.0, 2.221, 5.104], [-1.923, -1.11, 5.104], [-3.846, 2.221, 5.104], [-1.959, -1.111, 7.404], [-3.837, 2.157, 7.49], [-5.731, -1.103, 7.532], [-0.016, 6.606, 8.178], [-1.929, 3.354, 8.212], [-3.784, -0.044, 8.422], [-2.383, 3.947, 10.444], [-0.282, 6.447, 10.496], [-3.262, -0.424, 10.826], [-3.911, 2.267, 11.287], [-1.134, 1.815, 11.354], [-4.614, -2.094, 11.923], [-0.694, 4.618, 12.131], [-4.167, 0.639, 13.076], [-1.278, 0.208, 13.273], [-2.363, 3.032, 13.224], [-3.056, -1.375, 13.76], [-0.085, 2.365, 13.954], [-4.836, 2.931, 13.966], [-0.776, 4.632, 14.671], [-2.668, 1.314, 14.93], [-4.346, -0.307, 15.794], [-0.38, 0.694, 15.768], [-3.225, 3.625, 15.738], [-2.076, -1.004, 16.547], [-4.979, 1.95, 16.634], [-0.99, 2.973, 16.614], [-2.71, 1.313, 17.424], [-4.616, -2.013, 17.602], [-0.525, 6.382, 18.454], [-2.379, 3.951, 18.39], [-5.107, 0.267, 18.426], [-3.986, 2.358, 19.316], [-1.139, 1.934, 19.309], [-2.92, -0.384, 19.264]]}}, {"contact_face": "(100)", "contact_strains_percent": [0.5, -3.3], "area_angstrom2": 64.1, "formula": "Au42Be39Si81", "electron_barrier_eV": 0.71, "hole_barrier_eV": 0.41, "interface_energy_J_per_m2": 0.77, "rough_electron_barriers_at_the_semiconductors_upper_and_lower_faces_from_the_field_in_its_middle_eV": [0.61, 0.81], "k_mesh": [4, 4, 1], "largest_force_eV_per_angstrom": 0.063, "relaxation_settled": true, "thickest_mixed_layer_angstrom": 0.0, "contact_atoms": 81, "contact_atoms_over_3.6_angstrom_from_the_semiconductors": 59, "structure_from_the_learned_potential": {"lattice_angstrom": [[0.0, 6.662, 0.0], [-9.616, -3.331, 0.0], [-3.72, -4.056, 42.326]], "species": ["Au", "Be", "Be", "Au", "Au", "Be", "Be", "Be", "Be", "Au", "Au", "Au", "Au", "Au", "Au", "Be", "Be", "Si", "Si", "Si", "Si", "Si", "Si", "Si", "Si", "Si", "Si", "Si", "Si", "Si", "Si", "Si", "Si", "Si", "Si", "Si", "Si", "Si", "Si", "Si", "Si", "Si", "Si", "Si", "Si", "Si", "Si", "Si", "Si", "Si", "Si", "Si", "Si", "Si", "Si", "Si", "Si", "Si", "Si", "Si", "Si", "Si", "Si", "Si", "Si", "Si", "Si", "Si", "Si", "Si", "Si", "Si", "Si", "Si", "Si", "Si", "Si", "Si", "Si", "Si", "Si", "Si", "Si", "Si", "Si", "Si", "Si", "Si", "Si", "Si", "Si", "Si", "Si", "Si", "Si", "Si", "Si", "Si", "Be", "Au", "Au", "Au", "Au", "Au", "Au", "Be", "Be", "Be", "Au", "Au", "Au", "Be", "Be", "Be", "Au", "Au", "Au", "Be", "Be", "Be", "Be", "Be", "Be", "Au", "Au", "Au", "Au", "Au", "Au", "Be", "Be", "Be", "Be", "Be", "Be", "Au", "Au", "Au", "Au", "Au", "Au", "Be", "Be", "Be", "Be", "Be", "Be", "Au", "Au", "Au", "Au", "Au", "Au", "Be", "Be", "Be", "Be", "Be", "Be", "Au", "Au", "Au"], "cartesian_positions_angstrom": [[-5.589, -0.98, -16.217], [-4.587, 1.334, -16.155], [-1.445, 4.65, -16.135], [-8.856, 2.438, -16.087], [-2.316, 2.337, -16.084], [-7.875, -1.976, -16.022], [-5.604, 3.526, -14.794], [-8.837, 0.34, -14.679], [-2.539, 0.268, -14.689], [-6.548, 1.256, -14.674], [-3.451, 4.69, -14.612], [-0.211, 1.63, -13.965], [-3.914, 1.998, -13.77], [-0.853, 5.466, -13.722], [-6.969, -1.456, -13.728], [-4.878, -0.242, -13.753], [-1.804, 3.251, -13.685], [-7.995, 2.897, -13.57], [-5.766, -1.109, -11.51], [-0.033, 2.173, -11.508], [-1.816, 5.522, -11.447], [-3.815, 2.221, -11.394], [-7.693, 2.276, -11.312], [-3.799, -0.029, -10.698], [-7.71, -0.006, -10.704], [-5.725, 3.358, -10.603], [-1.895, 3.321, -10.598], [0.004, 0.024, -10.511], [-3.839, -0.019, -8.298], [-7.699, 0.003, -8.305], [-5.755, 3.338, -8.244], [-1.908, 3.331, -8.234], [-0.001, 0.019, -8.18], [-5.765, 1.1, -7.488], [-3.835, 4.444, -7.459], [-7.678, -2.202, -7.457], [-9.601, 1.109, -7.457], [-1.94, 1.111, -7.453], [-7.693, -2.221, -5.104], [-3.846, 4.442, -5.104], [-5.77, 1.11, -5.104], [0.0, 4.442, -5.104], [-1.923, 1.11, -5.104], [-5.77, -1.11, -4.318], [-1.923, 5.552, -4.318], [-3.846, 2.221, -4.318], [-7.693, 2.221, -4.318], [0.0, 2.221, -4.318], [-5.77, -1.11, -1.963], [-1.923, 5.552, -1.963], [-3.846, 2.221, -1.963], [-7.693, 2.221, -1.963], [0.0, 2.221, -1.963], [-3.846, 0.0, -1.178], [0.0, 6.662, -1.178], [-1.923, 3.331, -1.178], [-5.77, 3.331, -1.178], [-7.693, 0.0, -1.178], [-3.846, 0.0, 1.178], [0.0, 6.662, 1.178], [-1.923, 3.331, 1.178], [-5.77, 3.331, 1.178], [-7.693, 0.0, 1.178], [-1.923, 1.11, 1.963], [-7.693, -2.221, 1.963], [0.0, 4.442, 1.963], [-3.846, 4.442, 1.963], [-5.77, 1.11, 1.963], [-1.923, 1.11, 4.318], [-7.693, -2.221, 4.318], [0.0, 4.442, 4.318], [-3.846, 4.442, 4.318], [-5.77, 1.11, 4.318], [0.0, 2.221, 5.104], [-5.77, -1.11, 5.104], [-7.693, 2.221, 5.104], [-1.923, 5.552, 5.104], [-3.846, 2.221, 5.104], [-3.852, 2.257, 7.454], [-1.904, 5.539, 7.458], [-7.709, 2.2, 7.462], [-5.819, -1.124, 7.464], [-9.602, -1.116, 7.484], [-3.865, 0.003, 8.104], [-5.805, 3.314, 8.257], [-1.904, 3.325, 8.276], [-9.608, 3.321, 8.28], [-7.704, 0.011, 8.341], [-3.876, 0.048, 10.416], [-5.827, 3.333, 10.62], [-1.91, 3.344, 10.651], [-9.618, 3.319, 10.653], [-7.699, -0.008, 10.769], [-3.883, 4.482, 11.233], [-1.962, 1.084, 11.347], [-5.701, 1.13, 11.514], [-7.717, -2.245, 11.552], [-0.054, 4.483, 11.624], [-3.791, -0.262, 12.754], [-7.869, 0.758, 13.537], [-4.272, 4.226, 13.589], [-1.822, 0.663, 13.711], [-4.861, 1.487, 13.865], [-1.127, 4.549, 13.976], [-7.65, -2.097, 13.956], [-5.804, -0.556, 14.376], [-9.025, 2.764, 14.484], [-2.678, 2.702, 14.455], [-0.326, 2.217, 15.587], [-6.814, 2.32, 15.704], [-3.487, -0.903, 15.716], [-4.583, 3.183, 15.775], [-7.754, -0.124, 15.77], [-1.257, -0.123, 15.929], [-9.358, 1.577, 16.652], [-6.118, -1.653, 16.535], [-2.927, 1.694, 16.629], [-5.178, 0.694, 16.596], [-1.95, 3.966, 16.491], [-8.374, -2.679, 16.582], [-9.383, -0.473, 18.001], [-6.18, 2.911, 18.006], [-2.958, -0.409, 18.051], [-7.123, 0.595, 18.112], [-3.925, 3.962, 18.073], [-0.714, 0.613, 18.152], [-7.701, -2.096, 18.98], [-4.516, 1.252, 18.999], [-1.313, 4.559, 19.006], [-8.702, 2.271, 19.031], [-5.496, -1.059, 19.003], [-2.306, 2.292, 19.047], [-7.664, -0.035, 20.482], [-4.468, 3.313, 20.459], [-1.267, -0.034, 20.496], [-6.714, 2.28, 20.486], [-3.517, -1.05, 20.477], [-0.295, 2.286, 20.497], [-9.322, 1.642, 21.398], [-6.122, -1.701, 21.394], [-2.924, 1.644, 21.393], [-5.129, 0.592, 21.411], [-1.931, 3.93, 21.402], [-8.339, -2.73, 21.401], [-9.37, -0.43, 22.842], [-6.159, 2.894, 22.842], [-2.972, -0.442, 22.849], [-7.106, 0.592, 22.887], [-3.916, 3.934, 22.892], [-0.713, 0.61, 22.886], [-7.694, -2.082, 23.798], [-4.485, 1.211, 23.791], [-1.313, 4.581, 23.77], [-8.687, 2.28, 23.786], [-5.472, -1.068, 23.86], [-2.319, 2.287, 23.855], [-7.654, -0.051, 25.266], [-4.434, 3.338, 25.248], [-1.265, -0.032, 25.235], [-6.68, 2.283, 25.258], [-3.468, -1.062, 25.37], [-0.327, 2.277, 25.25]]}, "structure_relaxed_in_r2scan": {"lattice_angstrom": [[0.0, 6.662, 0.0], [-9.616, -3.331, 0.0], [-3.715, -4.047, 42.233]], "species": ["Au", "Be", "Be", "Au", "Au", "Be", "Be", "Be", "Be", "Au", "Au", "Au", "Au", "Au", "Au", "Be", "Be", "Si", "Si", "Si", "Si", "Si", "Si", "Si", "Si", "Si", "Si", "Si", "Si", "Si", "Si", "Si", "Si", "Si", "Si", "Si", "Si", "Si", "Si", "Si", "Si", "Si", "Si", "Si", "Si", "Si", "Si", "Si", "Si", "Si", "Si", "Si", "Si", "Si", "Si", "Si", "Si", "Si", "Si", "Si", "Si", "Si", "Si", "Si", "Si", "Si", "Si", "Si", "Si", "Si", "Si", "Si", "Si", "Si", "Si", "Si", "Si", "Si", "Si", "Si", "Si", "Si", "Si", "Si", "Si", "Si", "Si", "Si", "Si", "Si", "Si", "Si", "Si", "Si", "Si", "Si", "Si", "Si", "Be", "Au", "Au", "Au", "Au", "Au", "Au", "Be", "Be", "Be", "Au", "Au", "Au", "Be", "Be", "Be", "Au", "Au", "Au", "Be", "Be", "Be", "Be", "Be", "Be", "Au", "Au", "Au", "Au", "Au", "Au", "Be", "Be", "Be", "Be", "Be", "Be", "Au", "Au", "Au", "Au", "Au", "Au", "Be", "Be", "Be", "Be", "Be", "Be", "Au", "Au", "Au", "Au", "Au", "Au", "Be", "Be", "Be", "Be", "Be", "Be", "Au", "Au", "Au"], "cartesian_positions_angstrom": [[-5.58, -0.97, -16.2], [-4.587, 1.345, -16.129], [-1.434, 4.608, -16.145], [-8.859, 2.453, -16.04], [-2.294, 2.286, -16.032], [-7.867, -1.962, -16.021], [-5.569, 3.518, -14.792], [-8.716, 0.277, -14.763], [-2.559, 0.276, -14.624], [-6.532, 1.264, -14.66], [-3.428, 4.679, -14.662], [-0.158, 1.675, -13.885], [-3.941, 1.998, -13.751], [-0.878, 5.438, -13.702], [-6.922, -1.462, -13.717], [-4.864, -0.254, -13.777], [-1.848, 3.187, -13.776], [-8.02, 2.907, -13.568], [-5.792, -1.1, -11.497], [-0.032, 2.189, -11.453], [-1.835, 5.546, -11.416], [-3.836, 2.22, -11.373], [-7.728, 2.281, -11.299], [-3.822, -0.026, -10.692], [-7.71, 0.004, -10.674], [-5.751, 3.364, -10.616], [-1.92, 3.333, -10.602], [-0.012, 0.03, -10.487], [-3.843, -0.024, -8.297], [-7.706, 0.012, -8.287], [-5.767, 3.335, -8.253], [-1.913, 3.338, -8.236], [-0.006, 0.029, -8.163], [-5.765, 1.101, -7.491], [-3.844, 4.439, -7.464], [-7.679, -2.2, -7.456], [-9.609, 1.115, -7.454], [-1.948, 1.114, -7.455], [-7.693, -2.221, -5.104], [-3.846, 4.442, -5.104], [-5.77, 1.11, -5.104], [0.0, 4.442, -5.104], [-1.923, 1.11, -5.104], [-5.77, -1.11, -4.318], [-1.923, 5.552, -4.318], [-3.846, 2.221, -4.318], [-7.693, 2.221, -4.318], [0.0, 2.221, -4.318], [-5.77, -1.11, -1.963], [-1.923, 5.552, -1.963], [-3.846, 2.221, -1.963], [-7.693, 2.221, -1.963], [0.0, 2.221, -1.963], [-3.846, 0.0, -1.178], [0.0, 6.662, -1.178], [-1.923, 3.331, -1.178], [-5.77, 3.331, -1.178], [-7.693, 0.0, -1.178], [-3.846, 0.0, 1.178], [0.0, 6.662, 1.178], [-1.923, 3.331, 1.178], [-5.77, 3.331, 1.178], [-7.693, 0.0, 1.178], [-1.923, 1.11, 1.963], [-7.693, -2.221, 1.963], [0.0, 4.442, 1.963], [-3.846, 4.442, 1.963], [-5.77, 1.11, 1.963], [-1.923, 1.11, 4.318], [-7.693, -2.221, 4.318], [0.0, 4.442, 4.318], [-3.846, 4.442, 4.318], [-5.77, 1.11, 4.318], [0.0, 2.221, 5.104], [-5.77, -1.11, 5.104], [-7.693, 2.221, 5.104], [-1.923, 5.552, 5.104], [-3.846, 2.221, 5.104], [-3.85, 2.257, 7.457], [-1.896, 5.54, 7.466], [-7.709, 2.206, 7.466], [-5.817, -1.12, 7.472], [-9.601, -1.113, 7.492], [-3.858, 0.003, 8.103], [-5.803, 3.312, 8.256], [-1.907, 3.322, 8.285], [-9.602, 3.325, 8.294], [-7.701, 0.016, 8.346], [-3.857, 0.039, 10.416], [-5.825, 3.334, 10.62], [-1.92, 3.331, 10.667], [-9.614, 3.311, 10.672], [-7.69, -0.004, 10.785], [-3.889, 4.48, 11.23], [-1.956, 1.073, 11.367], [-5.676, 1.125, 11.491], [-7.709, -2.248, 11.571], [-0.068, 4.468, 11.628], [-3.79, -0.265, 12.771], [-7.885, 0.748, 13.529], [-4.28, 4.257, 13.587], [-1.8, 0.592, 13.722], [-4.85, 1.508, 13.86], [-1.069, 4.49, 14.004], [-7.627, -2.07, 13.975], [-5.789, -0.533, 14.354], [-9.077, 2.833, 14.512], [-2.691, 2.667, 14.421], [-0.332, 2.183, 15.59], [-6.834, 2.313, 15.681], [-3.469, -0.917, 15.728], [-4.605, 3.17, 15.752], [-7.771, -0.12, 15.775], [-1.269, -0.146, 15.955], [-9.336, 1.573, 16.678], [-6.103, -1.636, 16.511], [-2.938, 1.689, 16.634], [-5.185, 0.704, 16.599], [-1.926, 3.95, 16.459], [-8.353, -2.674, 16.589], [-9.348, -0.458, 18.022], [-6.176, 2.927, 17.99], [-2.92, -0.386, 18.093], [-7.124, 0.597, 18.118], [-3.933, 3.966, 18.042], [-0.712, 0.629, 18.144], [-7.695, -2.113, 18.97], [-4.523, 1.241, 18.985], [-1.327, 4.544, 18.986], [-8.695, 2.279, 19.02], [-5.492, -1.069, 18.996], [-2.315, 2.286, 19.051], [-7.664, -0.044, 20.476], [-4.465, 3.319, 20.443], [-1.27, -0.04, 20.474], [-6.687, 2.276, 20.474], [-3.502, -1.061, 20.459], [-0.276, 2.28, 20.478], [-9.317, 1.658, 21.351], [-6.116, -1.676, 21.365], [-2.933, 1.653, 21.358], [-5.134, 0.583, 21.38], [-1.923, 3.922, 21.373], [-8.329, -2.738, 21.385], [-9.372, -0.409, 22.812], [-6.169, 2.92, 22.831], [-2.967, -0.43, 22.829], [-7.128, 0.601, 22.877], [-3.931, 3.94, 22.853], [-0.733, 0.623, 22.838], [-7.708, -2.084, 23.748], [-4.478, 1.204, 23.754], [-1.311, 4.577, 23.715], [-8.689, 2.315, 23.737], [-5.484, -1.066, 23.823], [-2.314, 2.31, 23.771], [-7.664, -0.084, 25.238], [-4.421, 3.336, 25.182], [-1.269, -0.05, 25.163], [-6.648, 2.281, 25.202], [-3.472, -1.068, 25.282], [-0.343, 2.287, 25.186]]}}], "notes_on_the_results": {"notes": ["the chemical potentials given are in the middle of the range that the two crystals allow; the search could add or remove atoms at those, as if from a reservoir, and the interface energy includes what that gained; had the two crystals been their only source, with pure elements left over, the same cells would give about 0.7 J/m², or less if those elements reacted in turn"]}, "run_times": ["structure search with the learned potential PET-MAD, 3 runs (77 to 162 atoms): 323 to 991 s each on 16 vCPUs (AMD EPYC, Intel Xeon).", "r²SCAN relaxation in our DFT code, 3 runs (77 to 162 atoms): 30 to 118 s each on 16 vCPUs (AMD EPYC).", "r²SCAN single point in our DFT code (88 atoms): 253 s on 16 vCPUs (Intel Xeon).", "r²SCAN single point in our DFT code, 2 runs (77 to 162 atoms): 62 to 178 s each on 16 vCPUs (AMD EPYC, Intel Xeon)."]}